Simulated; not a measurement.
{"molecule": "ScCl3(C2H4)", "what": "The cross section and rate for the ionisation of trichloro(ethylene)scandium by electrons, with its polarisability, in the gas", "formula": "C2H4Cl3Sc", "ligands": {"C2H4": "ethylene"}, "about": "Each species is calculated as one molecule in vacuum, in its lowest form found. Molecules are chosen to fill series, and some have never been made.", "series": ["The ions of MCl3(C2H4), in the gas", "The ions of ScCl3L (L neutral), in the gas"], "method": {"structure": "The lowest form found of the neutral, a singlet, from starts that the learned potential OrbMol-v2 proposed. It was relaxed in ωB97X-D3(BJ), in PySCF.", "cross_section": "The binary-encounter-Bethe (BEB) model of Kim and Rudd (Phys. Rev. A 50, 3954), a formula with no fitted constant, on the binding and kinetic energies of Hartree–Fock orbitals from PySCF 2.15.1. Those are in def2-TZVP. The level with the largest share (95%) of the orbital that ωB97X-D3(BJ)'s ion lacks is moved to ωB97M-V's vertical ionisation energy, as is any that lies above that, and the others keep Hartree–Fock's energies, which are often too deep. The rates depend strongly on those levels, so they're rougher than the peak. It's the total over all the ions that a collision gives, but leaves out excitation followed by autoionisation. Orbitals of like energies are listed together. Atoms beyond Ne have that basis uncontracted, and SBKJC core potentials, after Huo and Kim (Chem. Phys. Lett. 319, 576). Ionisation from those cores is left out.", "on_G₀W₀'s_levels": "The same sum, on ωB97X-D3(BJ)'s orbitals in that basis, with their binding energies from PySCF's G₀W₀ (density-fitted, by analytic continuation), and with no level moved. Each estimates a band of the photoelectron spectrum, without spin–orbit coupling, though beyond about 20 eV a real band often breaks up into satellites. Levels that DFT puts deeper than 40 eV only keep DFT's energies, and are marked so. A level's make-up is Löwdin's, in the free atoms' orbitals.", "dipole_and_polarisability": "ωB97M-V without its VV10 term, in PySCF, with all electrons in x2c-TZVPPall and diffuse functions. The polarisability is the electronic part alone, from the dipole in small static fields."}, "checks_against_measurements": ["On 1 measured peak cross section of a transition metal's compound, BEB on Hartree–Fock's levels is off by 0.30 Å² (2.0%), but that is too few to judge. BEB on G₀W₀'s levels is off by 9.7%.", "The rates, and the cross sections away from the peak, aren't checked.", "On 23 measured first photoelectron bands of transition metals' compounds (mostly closed shells), G₀W₀ is off by a mean of 0.25 eV (2.6%) and at most 0.7 eV, which passes the limit of 5% that was set beforehand. Their deeper levels aren't checked.", "On 16 measured polarisabilities (of hydrides, halides, three metallocenes and OsO4), ωB97M-V is off by a mean of 0.31 Å³ (3.6%), which passes the limit of 6% that was set beforehand, as do its trends. It had no case like this one, so this counts as unchecked."], "vertical_ionisation_energy_eV": {"ωB97M-V": 11.17, "PBE0-D3(BJ)": 10.66, "r²SCAN-D4": 10.4, "B2GP-PLYP-D3(BJ)": 10.99, "CCSD(T)": 11.26}, "Hartree–Fock_orbitals_[binding_eV,kinetic_eV,electrons]": [[12.0, 23.3, 2, "moved to the ionisation energy"], [12.4, 23.4, 6], [12.7, 22.1, 4], [13.3, 26.7, 6], [14.1, 23.2, 2], [15.7, 28.9, 2], [18.0, 34.7, 2], [19.5, 25.5, 2], [23.5, 34.1, 2], [28.7, 15.8, 6], [30.4, 40.3, 2], [46.0, 56.9, 6], [73.7, 32.6, 2], [307.7, 435.9, 4]], "BEB_cross_section_Å²": {"12 eV": 0.0989, "15 eV": 2.02, "20 eV": 6.13, "30 eV": 11.6, "50 eV": 16.0, "70 eV": 16.9, "100 eV": 16.4, "200 eV": 12.8, "500 eV": 7.47, "1000 eV": 4.51}, "its_peak": {"eV": 72, "Å²": 16.9}, "BEB_rate_coefficient_for_Maxwellian_electrons_m³_per_s": {"kT = 2 eV": {"value": 2.5e-16, "with_the_methods'_highest_and_lowest_ionisation_energies": [2.5e-16, 2.9e-16]}, "kT = 3 eV": {"value": 2.7e-15, "with_the_methods'_highest_and_lowest_ionisation_energies": [2.7e-15, 2.9e-15]}, "kT = 5 eV": {"value": 2e-14, "with_the_methods'_highest_and_lowest_ionisation_energies": [2e-14, 2.1e-14]}, "kT = 10 eV": {"value": 1.1e-13, "with_the_methods'_highest_and_lowest_ionisation_energies": [1.1e-13, 1.2e-13]}}, "on_G₀W₀'s_levels": {"G₀W₀_levels_[binding_eV,kinetic_eV,electrons,make-up]": [[11.3, 23.6, 2, "100% Cl 3p"], [11.7, 23.6, 6, "90% Cl 3p"], [12.0, 23.2, 4, "90% Cl 3p"], [12.5, 28.7, 6, "76% Cl 3p"], [13.3, 24.5, 2, "49% C 2p, 41% Cl 3p"], [14.8, 29.2, 2, "50% C 2p, 46% H 1s"], [16.6, 35.2, 2, "69% C 2p, 25% H 1s"], [18.1, 25.9, 2, "66% C 2p, 27% H 1s"], [21.3, 35.0, 2, "35% H 1s, 34% C 2s"], [24.0, 16.0, 6, "90% Cl 3s"], [26.5, 40.9, 2, "64% C 2s, 20% H 1s"], [40.3, 56.3, 6, "98% Sc 3p", "DFT's"], [63.3, 32.3, 2, "98% Sc 3s", "DFT's"], [281.5, 435.4, 4, "99% C 1s", "DFT's"]], "BEB_cross_section_Å²": {"12 eV": 0.166, "15 eV": 2.87, "20 eV": 7.41, "30 eV": 13.5, "50 eV": 18.2, "70 eV": 19.0, "100 eV": 18.2, "200 eV": 14.2, "500 eV": 8.18, "1000 eV": 4.92}, "its_peak": {"eV": 70, "Å²": 19.0}, "BEB_rate_coefficient_for_Maxwellian_electrons_m³_per_s": {"kT = 2 eV": 3.6e-16, "kT = 3 eV": 3.5e-15, "kT = 5 eV": 2.5e-14, "kT = 10 eV": 1.3e-13}, "agreement": "Its first level, at 11.33 eV, is 1% above ωB97M-V's vertical ionisation energy. Its peak is 12% above that on Hartree–Fock's levels, and its rate at kT = 3 eV is 31% above theirs."}, "in_ωB97M-V": {"dipole_moment_D": 4.16, "mean_polarisability_Å³": 14.9}, "atoms_in_ωB97X-D3(BJ)_Å": "Sc 0.000 0.000 0.000; Cl 1.593 -1.140 -1.174; Cl -0.914 -0.998 1.840; Cl -1.296 1.497 -1.144; C 1.080 1.787 1.680; C 1.909 1.775 0.631; H 1.301 1.240 2.590; H 0.159 2.366 1.664; H 2.838 1.216 0.646; H 1.687 2.342 -0.270", "run_times": ["ωB97X-D3(BJ) relaxations of a neutral species, with its vibrations, and its single points in four functionals and with spin–orbit coupling, and its ions at that structure, its Hartree–Fock orbitals and its dipole in small fields, in PySCF (10 atoms): 776 s on 8 vCPUs (AMD EPYC).", "ωB97X-D3(BJ) single points of a neutral and its cation, with the neutral's Hartree–Fock orbitals and G0W0 levels, in PySCF (10 atoms): 159 s on 4 vCPUs (AMD EPYC)."]}